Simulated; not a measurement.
{"formula": "SnF4", "space_group": "I4/mmm", "property": "relaxed structure and ground state", "method": {"name": "LAK", "program": "VASP 6.6.1", "in_general": "The crystal is relaxed with density functional theory in VASP, a plane-wave PAW code, using LAK, a meta-GGA functional, with spin. DFT starts from a learned potential's guess (PET-MAD or PET-OMat) where that lies near the starting structure, and from the starting structure too where the guess goes far. A few collinear magnetic orders are tried wherever a moment survives, and the relaxation keeps the starting symmetry unless such an order lowers it. All this is at 0 K, for perfectly ordered crystals, without zero-point energy, spin–orbit coupling, a Hubbard U or long-range dispersion forces. VASP gives the energies, forces and stresses, and our own optimiser moves the atoms and the cell, with the stress corrected for the finite cutoff."}, "values": {"volume_Å3_per_atom": 12.81, "density_g_per_cm3": 5.05, "formation_energy_eV_per_atom": -2.759, "band_gap_eV": 4.21, "least_direct_gap_eV": 4.39, "magnetic_order": "none"}, "structure": {"cell": {"a": 4.087, "c": 7.673}, "sites": [["Sn", "2a", 0, 0, 0], ["F", "4c", 0, 0.5, 0], ["F", "4e", 0, 0, 0.2478]], "relaxed_in": "LAK", "starting_structure": "a measured one from the Crystallography Open Database", "before_relaxation": {"space_group": "I4/mmm", "cell": {"a": 4.05, "c": 7.93}, "sites": [["Sn", "2a", 0, 0, 0], ["F", "4c", 0, 0.5, 0], ["F", "4e", 0, 0, 0.237]]}}, "measured": ["Measured at an unlisted temperature: a = 4.050 Å and c = 7.930 Å (Naturwissenschaften 49, 254, 1962; COD 1528582). The relaxed volume is 1.5% smaller. In the measured cell, the relaxed fractional coordinates put every atom within 0.09 Å of its measured place."], "notes_on_the_results": {"notes": ["Relaxed SnF₄: space group I4/mmm, 5 atoms in the primitive cell, 12.81 Å³ per atom, 5.05 g/cm³", "Neighbours: Sn has 6 F (2 at 1.90 and 4 at 2.04 Å) [SnF₆ octahedron]. F1 has 2 Sn at 2.04 Å (180° apart). F2 has 1 Sn at 1.90 Å.", "The strongest bonds, judged by their lengths, form layers, and the shortest contact between those is F–F at 2.81 Å.", "Formation energy: −2.759 eV per atom, from grey Sn (space group Fd-3m) and F₂ molecules.", "Magnetism: no moments survive from a start with parallel spins.", "Band gap (LAK): 4.21 eV, indirect, from the zone-boundary point k = (0.5, 0.5, 0) to Γ. The least direct gap is 4.39 eV, at Γ. Here k is in the reciprocal axes of the conventional cell."]}, "run_times": {"this_calculation": ["VASP, LAK single point (5 atoms, 75 k-points, spin-polarised, light settings): 75 s on 4 vCPUs (AMD EPYC).", "The learned potential PET-OMat, finite-difference Hessian to precondition DFT's relaxation, 2 runs (5 atoms): 8 to 19 s each on 4 vCPUs (AMD EPYC).", "VASP, LAK relaxation, 2 runs (5 atoms): 2.6 min (75 k-points, 5 steps) and 2.7 min (288 k-points, 3 steps) on 4 vCPUs.", "VASP, LAK single point with band energies (5 atoms, 128 k-points, bands at 97 k-points): 1.9 min on 4 vCPUs (AMD EPYC).", "Together these used 35 vCPU-minutes."]}}